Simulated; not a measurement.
{"formula": "Tl2PaPuSe4", "space_group": "P2/m", "property": "plasma frequency and Fermi velocity", "method": {"name": "r²SCAN+rVV10", "program": "The DFT code and BoltzTraP2 26.3.1", "known_error": "In our tests on 28 metals, its plasma frequencies missed the measured ones by 13% in the median and were mostly too high, most of all in the magnets Fe and FeSn, at 1.7 and 2.6 times the measured."}, "notes": ["BoltzTraP2 interpolated the bands from 336 irreducible k-points. The sums over the Fermi surface are at 300 K, without spin–orbit coupling. The plasma frequency is Drude's, unscreened. All electrons are taken to have one mean free path λ, which isn't calculated. Correlations that make electrons heavier are left out.", "In reality an actinide's 5f bands are much changed by spin–orbit coupling and by correlation, which are left out, so these figures are only a rough guide wherever those bands reach the Fermi level.", "These are the figures of the magnetic order that is given, and can change much with that order.", "The remaining notes are on the crystal's structure and ground state.", "Few compounds of Pa have been made, so a missing competing phase is likelier than usual.", "A partly filled 5f shell has several states in r²SCAN, and a calculation can end in one that is up to 0.1 eV per atom above the lowest, with another gap and another ranking of the magnetic orders.", "The ground state's moments on protactinium and plutonium are the spins alone, without the orbital moments that spin–orbit coupling brings. The real moments on protactinium and plutonium, and their order, may be quite different, or they may vanish.", "r²SCAN puts the filled 5f levels of protactinium and plutonium too high and the empty ones too low, which can close a gap.", "r²SCAN+rVV10 can give a metal moments that are too large, or that the real one lacks, and can choose the wrong order."], "caution": "Some of these results are doubtful; see the notes after them.", "structure": {"cell": {"a": 7.272, "b": 4.184, "c": 8.139, "beta": 107.18}, "sites": [["Tl", "1a", 0, 0, 0], ["Tl", "1e", 0.5, 0.5, 0], ["Pa", "1f", 0, 0.5, 0.5], ["Pu", "1g", 0.5, 0, 0.5], ["Se", "2m", 0.2302, 0, 0.7101], ["Se", "2n", 0.2552, 0.5, 0.2886]], "relaxed_in": "r²SCAN+rVV10", "starting_structure": "a calculated one from the Alexandria database"}, "values": {"plasma_frequency_eV": 0.89, "rms_fermi_velocity_1e5_m_per_s": 1.71, "resistivity_times_mean_free_path_1e-16_ohm_m2": 111, "lowest_plasma_frequency_eV": 0.02, "highest_plasma_frequency_eV": 1.39, "resistivity_times_mean_free_path_along_best_axis_1e-16_ohm_m2": 47.1, "resistivity_times_mean_free_path_along_worst_axis_1e-16_ohm_m2": null}, "ground_state": {"method": "r²SCAN+rVV10", "program": "dft", "energy_above_hull_meV_per_atom": 53, "magnetic_order": "antiferromagnetic", "kind_of_order_is_decided_in_this_method": false}, "notes_on_the_results": {"notes": ["The plasma frequency is 1.39 eV along b, 0.65 along a and 0.02 normal to the ab plane, with a root mean square of 0.89. On their own k-mesh, these sums have 0.31 states per eV and atom at the Fermi level.", "The resistivity times λ is 47.1 × 10⁻¹⁶ Ω m² along b, 176 along a and over 100000 normal to the ab plane, with a harmonic mean of 111. A product of over 999 isn't given as a value, since it is only rough, and the k-mesh's noise can make it far too low.", "A plasma frequency under 0.2 eV may be mostly the k-mesh's noise.", "The remaining notes are on the crystal's structure and ground state.", "The magnetic order is undecided, since the lowest states are too close to rank with confidence."]}, "run_times": {"this_property": ["r²SCAN+rVV10 single point with band energies, 5 runs (16 atoms, 180 k-points, spin-polarised): from 8.7 min (bands at 126 k-points) to 24 min (bands at 336 k-points) on 16 vCPUs (Intel Xeon), summing to 71 min.", "BoltzTraP2, band interpolation and Boltzmann transport, 3 runs (16 atoms, 16 bands): from 3 s (52 irreducible k-points) to 5 s (336 irreducible k-points) on 4 vCPUs (AMD EPYC), summing to 11 s.", "Together these used 19 vCPU-hours."]}}